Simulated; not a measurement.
{"formula": "CsAuBr3", "space_group": "I4/mmm", "property": "an insulator's gap by self-consistent GW, the same whatever the starting functional", "method": {"name": "QSGW, starting from the crystal as relaxed in r²SCAN+rVV10", "program": "VASP 6.6.1; our DFT code", "as_run": ["QSGW, by VASP on top of our DFT code's G₀W₀, on the structure that r²SCAN+rVV10 relaxed in our DFT code, without spin–orbit coupling or phonons. Starting from HSE06, the levels and orbitals are iterated in both G and the screening."], "by_quantity": ["band gap, least direct gap: QSGW"], "in_general": "Quasiparticle self-consistent GW iterates the levels and orbitals until they reproduce themselves, so it doesn't depend on the starting functional. Its screening lacks the attraction between electrons and holes and is too weak, so its gaps were 0.55 eV wider than measured ones on average over 154 crystals (Großmann and colleagues, 2025). Spin–orbit coupling and phonons, which both narrow gaps, are left out. Our DFT code calculates the first step and VASP the further cycles. Our own scripts extrapolate the first step in plane waves and k-points, add the cycles' change, corrected for their coarse mesh, and interpolate onto denser bands."}, "notes": ["QSGW, by VASP on top of our DFT code's G₀W₀, on the structure that r²SCAN+rVV10 relaxed in our DFT code, without spin–orbit coupling or phonons. Starting from HSE06, the levels and orbitals are iterated in both G and the screening."], "structure": {"cell": {"a": 7.677, "c": 11.26}, "sites": [["Cs", "4d", 0, 0.5, 0.25], ["Au", "2a", 0, 0, 0], ["Au", "2b", 0, 0, 0.5], ["Br", "4e", 0, 0, 0.2174], ["Br", "8h", 0.2704, 0.2704, 0]], "relaxed_in": "r²SCAN+rVV10", "starting_structure": "a calculated one from the Materials Project"}, "values": {"band_gap_by_QSGW_in_eV": 1.02, "least_direct_gap_by_QSGW_in_eV": 1.08}, "notes_on_the_results": {"notes": ["Band gap by QSGW: 1.02 eV, indirect, from a point near k = (0.4, 0, 0) to a point near k = (0.5, 0, 0.21). At their nearest, the two edges' k-points lie 0.14 Å⁻¹ apart. The least direct gap is 1.08 eV, at a point near k = (0.45, 0, 0.03). Here k is in the reciprocal axes of the conventional cell.", "Between the two edge states HSE06 gives a gap of 0.72 eV, one step of GW from it gives 0.96 and QSGW gives 1.02.", "Spin–orbit coupling changes r²SCAN's gap by under 0.02 eV, which isn't included."], "on_the_method": {"caveats": ["The numerical error is about ±0.23 eV, its largest part from the first step's extrapolations."], "uncertainty_of_the_calculation": {"band gap": "0.23 eV"}}}, "run_times": {"this_calculation": ["Our DFT code, G₀W₀@HSE06 quasiparticle energies with their ground state, 2 runs (10 atoms, 803 bands, 100 eV screening cutoff): 16 s (1 k-point) and 1.7 min (16 k-points) on 4 vCPUs (AMD EPYC).", "Our DFT code, G₀W₀@HSE06 quasiparticle energies with their ground state, 4 runs (10 atoms): from 20 s (1 k-point, 890 bands, 105 eV screening cutoff) to 2.7 min (1 k-point, 3,238 bands, 260 eV screening cutoff) on 16 vCPUs, summing to 5.7 min.", "Our DFT code, G₀W₀@HSE06 quasiparticle energies with their ground state, 2 runs (10 atoms, 803 bands, 100 eV screening cutoff): 47 s (4×4×4 k-mesh) and 74 s (128 k-points) on 60 vCPUs (AMD EPYC).", "Our DFT code, r²SCAN+rVV10 single point with band energies, 2 runs (10 atoms, 75 k-points): 7 s (bands at 11 k-points) and 9 s (bands at 13 k-points) on 4 vCPUs (AMD EPYC).", "Our DFT code, r²SCAN single point, 2 runs (10 atoms): 5 s (3×3×3 k-mesh) and 8 s (5×5×5 k-mesh) on 4 vCPUs (AMD EPYC).", "Our DFT code, r²SCAN single point with band energies, 5 runs (10 atoms, 75 k-points): from 7 s (bands at 11 k-points) to 13 s (bands at 60 k-points) on 4 vCPUs (AMD EPYC), summing to 48 s.", "Our DFT code, r²SCAN+SOC single point with band energies (10 atoms, 75 k-points, with a search for the band edges over many further k-points): 32 s on 16 vCPUs (AMD EPYC)."]}}